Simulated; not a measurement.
{"formula": "SrWO4", "space_group": "I4_1/a", "property": "relaxed structure and ground state", "method": {"name": "optB86b-vdW", "program": "VASP 6.6.1", "in_general": "The crystal is relaxed with density functional theory in VASP, a plane-wave PAW code, using optB86b-vdW, a nonlocal van der Waals functional, with spin. DFT starts from a learned potential's guess (PET-MAD or PET-OMat) where that lies near the starting structure, and from the starting structure too where the guess goes far. A few collinear magnetic orders are tried wherever a moment survives, and the relaxation keeps the starting symmetry unless such an order lowers it. All this is at 0 K, for perfectly ordered crystals, without zero-point energy, spin–orbit coupling or a Hubbard U. VASP gives the energies, forces and stresses, and our own optimiser moves the atoms and the cell, with the stress corrected for the finite cutoff."}, "structure": {"origin_choice": 2, "cell": {"a": 5.427, "c": 11.947}, "sites": [["Sr", "4a", 0, 0.25, 0.125], ["W", "4b", 0, 0.25, 0.625], ["O", "16f", 0.1416, 0.013, 0.7081]], "relaxed_in": "optB86b-vdW", "starting_structure": "a calculated one from the Materials Project", "before_relaxation": {"space_group": "I4_1/a", "origin_choice": 2, "cell": {"a": 5.44, "c": 11.94}, "sites": [["Sr", "4a", 0, 0.25, 0.125], ["W", "4b", 0, 0.25, 0.625], ["O", "16f", 0.1422, 0.0144, 0.708]]}}, "values": {"volume_Å3_per_atom": 14.66, "density_g_per_cm3": 6.33, "formation_energy_eV_per_atom": -2.84, "band_gap_eV": 4.4, "least_direct_gap_eV": 4.4, "magnetic_order": "none"}, "notes_on_the_results": {"notes": ["Relaxed SrWO₄: space group I4_1/a, 12 atoms in the primitive cell, 14.66 Å³ per atom, 6.33 g/cm³", "Neighbours: Sr has 8 O (4 at 2.57 and 4 at 2.61 Å) [SrO₈ triangular dodecahedron]. W has 4 O at 1.80 Å [WO₄ tetrahedron]. O has 1 W at 1.80 Å and 2 Sr at 2.57 and 2.61 Å. The shortest Sr–W distance is 3.84 Å.", "Formation energy: −2.840 eV per atom, from fcc Sr (space group Fm-3m), bcc W (space group Im-3m) and O₂ molecules.", "Magnetism: no moments survive from a start with parallel spins.", "Band gap (optB86b-vdW): 4.40 eV, direct, at Γ."]}, "run_times": {"this_calculation": ["VASP, optB86b-vdW single point, 2 runs (12 atoms): 57 s (128 k-points) and 63 s (32 k-points, spin-polarised, light settings) on 16 vCPUs (AMD EPYC).", "The learned potential PET-OMat, finite-difference Hessian to precondition DFT's relaxation (12 atoms): 8 s on 4 vCPUs (AMD EPYC).", "VASP, optB86b-vdW relaxation (12 atoms, 32 k-points, 3 steps): 92 s on 16 vCPUs (AMD EPYC).", "VASP, optB86b-vdW single point with band energies (12 atoms, 75 k-points, bands at 52 k-points): 86 s on 16 vCPUs (AMD EPYC).", "Together these used 80 vCPU-minutes."]}}